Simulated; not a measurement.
{"material": "amorphous SiO₂/largely crystalline HfO₂ with an oxide layer of 50% Ga and 50% Po", "family": "dipole layers between amorphous silica and largely crystalline hafnia", "design": {"dopant": "Ga", "codopant": "Po", "share": 50}, "added_cations_1e14_per_cm2": {"Ga": 3.63, "Po": 3.63}, "method": "Learned potentials made this structure. NEP89 quenched the two films, and PET-MAD relaxed them, and then, with every mass set to 25 u, melted the middle of the stack at 5000 K, held it at 3200 K for 4.5 ps, cooled it to 1400 K in 9 ps and then to 100 K, and relaxed it. r²SCAN at 500 eV (PAW, Γ point, dipole correction) then relaxed it for up to 12 steps, towards 0.12 eV/Å. Atoms tagged 0 stayed where the potentials put them, and those tagged 2 moved as one body. The undoped stacks' and crystalline oxides' values were calculated beforehand in the DFT code, with the same PAW files. A threshold shift is the vacuum step of a blank, which is the same stack with a layer of HfO₂, less this stack's.", "check_against_measurements": "This method missed its check: for six elements, differences between mean shifts were 0.32 V off, where 0.25 was allowed and predicting no change gives 0.44. That supports a large change's direction, and not its size. The other quantities are unchecked. No measured shift was compared for Ga. No measured shift was compared for Po.", "limits": "There is no silicon channel, gate metal or fixed charge, and the layer was put at the interface by hand. The potentials have no explicit long-range electrostatics. PET-MAD's energies favour large dipoles more than r²SCAN's do, so it probably exaggerates differences between layers. The slab's free faces can set its gap. The melt's height is fixed by an assumed volume for each oxide, which the added thickness mostly repeats.", "note": "This is one small glass. Its step scatters from glass to glass by 0.6 to 1.2 V, depending on the layer, so only the mean of many is a prediction. A state's shares are as the DFT code divides it among the atoms, and another division would give other shares.", "zero_of_the_shifts": "The blank only adds HfO₂ to HfO₂, which should shift nothing, yet its vacuum step lies 0.26 ± 0.05 V from that of the stack with no layer, for an unknown cause. So the zero of these shifts is unsure by about that much, and those from the blank were mostly more negative than the measured ones.", "threshold_shift_of_all_cells_V": {"mean": -0.516, "standard_error": 0.066, "cells": 127, "mean_from_the_stack_with_no_layer": -0.252}, "r2SCAN": {"vacuum_step_hafnia_less_silica_eV": -1.741, "slab_gap_eV": 2.879, "highest_filled_state_shares": {"Si": 0.0, "O": 0.95, "Hf": 0.05, "Po": 0.0, "Ga": 0.0}, "lowest_empty_state_shares": {"Si": 0.0, "O": 0.48, "Hf": 0.05, "Po": 0.46, "Ga": 0.0}, "threshold_shift_V": -0.176, "largest_force_left_eV_per_angstrom": 0.131, "dopants": {"Ga": {"effective_coordination_number": 4.21, "oxygen_bond_angstrom": 1.871, "share_of_its_oxygens_on_Si": 0.6, "share_of_its_oxygens_on_Hf": 0.33}, "Po": {"effective_coordination_number": 3.41, "oxygen_bond_angstrom": 2.073, "share_of_its_oxygens_on_Si": 0.21, "share_of_its_oxygens_on_Hf": 0.71}}, "Si_O_Si_bridges": 39, "oxygens_on_one_Si": 18, "O_O_bonds": 0}, "structure_from_the_learned_potentials": {"cell_angstrom": [10.5, 10.5, 29.0], "elements": "Si Si O O Si O Si O O O O O Si O O O Si O O O O Si O O Si O O O O O Si O O O O O O Si O O Si O O O Si O O O O O O Si O Si O O O Si O Si Si O Si Si Si Si Si O Si O Si O O O O Hf O Hf O O Hf O O Hf Hf Hf O Hf Hf O Hf O O O O O O O O Hf Hf O O O Hf Hf O Hf O O O O O Hf O O Hf Hf O O O Hf O O O O O Hf O O O Hf Hf O O O O Hf Hf Hf O O O O Po Po O O O Ga Ga Ga O Ga O O O O O O O O O Po O Po", "tags": "1110110010101001010011110011100110001110111001110010000001111010000001102221222211111211211112222121222122122211211222111121112111222122112121211111111111111111111111", "positions_angstrom": [[9.827, 8.237, 11.379], [0.667, 4.14, 14.5], [9.604, 7.475, 9.987], [8.092, 8.083, 7.721], [0.136, 2.432, 8.988], [0.874, 5.729, 14.189], [3.524, 4.917, 7.746], [3.116, 3.634, 6.802], [5.266, 9.394, 10.188], [4.098, 6.416, 5.254], [3.325, 5.84, 11.493], [0.769, 2.7, 5.825], [1.698, 6.705, 15.225], [2.774, 8.664, 6.224], [2.64, 6.227, 7.387], [10.151, 0.937, 9.379], [5.498, 5.743, 5.887], [0.296, 3.195, 10.433], [1.29, 6.825, 5.299], [4.812, 10.078, 5.818], [0.976, 9.142, 18.479], [4.13, 4.747, 10.634], [8.093, 5.271, 11.364], [4.038, 3.306, 11.361], [6.309, 0.128, 6.013], [5.06, 5.32, 7.393], [3.676, 8.802, 17.697], [9.202, 9.755, 11.082], [3.3, 4.569, 9.263], [6.863, 2.955, 7.456], [2.055, 2.389, 6.781], [5.289, 2.094, 9.371], [1.065, 8.218, 15.203], [10.346, 6.828, 7.64], [1.585, 2.335, 8.34], [8.13, 5.674, 8.734], [3.193, 6.772, 14.688], [8.947, 0.735, 10.45], [1.852, 0.792, 15.017], [6.619, 6.899, 5.831], [0.088, 2.439, 11.877], [2.702, 8.709, 10.12], [6.649, 7.336, 10.598], [3.594, 10.123, 8.254], [2.75, 7.057, 5.993], [10.011, 3.994, 15.625], [5.702, 5.011, 10.193], [6.634, 9.333, 12.492], [6.418, 1.572, 5.253], [9.166, 7.465, 5.399], [0.226, 3.482, 13.095], [3.431, 10.082, 6.647], [10.021, 4.987, 5.888], [7.791, 7.989, 6.113], [2.642, 0.963, 6.283], [6.151, 4.342, 5.279], [6.517, 0.387, 7.598], [4.785, 9.277, 16.653], [8.882, 7.766, 12.606], [3.754, 9.865, 9.819], [4.684, 1.89, 10.887], [9.66, 3.036, 7.809], [7.115, 5.815, 10.176], [9.029, 7.041, 8.56], [10.364, 6.546, 6.029], [6.956, 3.012, 5.823], [6.589, 1.735, 8.483], [8.534, 3.008, 5.426], [9.867, 3.431, 6.234], [1.151, 1.238, 12.157], [5.808, 8.494, 11.419], [7.341, 9.453, 5.56], [6.016, 7.372, 23.74], [8.409, 9.121, 21.733], [3.209, 0.372, 23.688], [8.397, 2.242, 19.638], [5.688, 2.122, 21.929], [9.826, 0.368, 22.219], [6.016, 0.372, 23.741], [3.159, 9.123, 21.731], [5.983, 4.138, 17.347], [7.239, 6.857, 18.684], [4.369, 3.862, 20.13], [3.272, 1.934, 15.87], [6.281, 2.155, 13.832], [7.16, 9.121, 23.318], [9.888, 5.311, 18.177], [0.439, 0.577, 18.373], [4.574, 7.372, 22.214], [4.449, 0.21, 16.05], [3.087, 2.52, 19.244], [9.972, 9.945, 13.938], [9.321, 7.756, 17.123], [5.688, 5.621, 21.928], [3.158, 2.123, 21.731], [0.767, 0.369, 23.744], [3.158, 5.625, 21.732], [4.266, 2.673, 17.599], [8.457, 3.873, 23.693], [0.701, 4.056, 17.261], [1.912, 5.619, 23.319], [6.016, 3.873, 23.742], [0.437, 9.12, 21.931], [7.601, 0.658, 14.452], [7.161, 5.621, 23.319], [1.912, 2.12, 23.319], [4.507, 2.584, 14.556], [7.161, 2.121, 23.319], [0.766, 3.87, 23.747], [3.207, 3.872, 23.687], [7.215, 3.76, 13.444], [2.266, 0.599, 19.462], [8.408, 2.123, 21.734], [0.354, 7.187, 18.377], [9.316, 2.127, 17.801], [3.208, 7.372, 23.69], [9.824, 7.37, 22.219], [4.575, 3.873, 22.215], [2.09, 7.108, 19.453], [6.136, 6.376, 13.319], [1.576, 2.162, 17.616], [3.587, 5.707, 19.5], [0.436, 5.62, 21.932], [7.211, 3.898, 18.908], [1.945, 3.622, 15.421], [9.72, 7.158, 20.047], [0.436, 2.12, 21.934], [8.473, 5.565, 19.599], [4.523, 7.542, 20.102], [6.258, 9.22, 17.523], [0.768, 7.37, 23.744], [1.913, 9.118, 23.318], [9.824, 3.869, 22.22], [9.897, 10.463, 16.648], [8.458, 7.372, 23.693], [8.458, 0.37, 23.691], [7.089, 0.766, 19.188], [2.908, 9.06, 19.507], [4.576, 0.373, 22.216], [7.282, 7.384, 16.74], [5.687, 9.123, 21.928], [9.527, 3.824, 20.191], [8.408, 5.624, 21.734], [6.92, 5.534, 16.204], [7.975, 5.626, 13.386], [6.438, 9.357, 19.665], [2.087, 4.267, 18.942], [1.412, 6.086, 16.754], [8.115, 8.473, 15.122], [4.763, 7.326, 14.035], [8.127, 9.383, 13.491], [2.663, 7.503, 11.422], [4.638, 5.476, 17.873], [9.894, 8.866, 15.678], [3.545, 0.733, 10.694], [6.825, 2.634, 16.089], [7.657, 1.264, 9.643], [9.116, 1.742, 11.742], [9.803, 0.705, 20.0], [5.386, 8.152, 15.599], [4.389, 8.118, 12.335], [0.883, 8.087, 11.901], [5.742, 1.527, 12.043], [7.896, 0.92, 16.561], [4.671, 10.372, 19.947], [1.428, 10.147, 13.435]]}, "structure_after_r2SCAN": {"cell_angstrom": [10.5, 10.5, 29.0], "elements": "Si Si O O Si O Si O O O O O Si O O O Si O O O O Si O O Si O O O O O Si O O O O O O Si O O Si O O O Si O O O O O O Si O Si O O O Si O Si Si O Si Si Si Si Si O Si O Si O O O O Hf O Hf O O Hf O O Hf Hf Hf O Hf Hf O Hf O O O O O O O O Hf Hf O O O Hf Hf O Hf O O O O O Hf O O Hf Hf O O O Hf O O O O O Hf O O O Hf Hf O O O O Hf Hf Hf O O O O Po Po O O O Ga Ga Ga O Ga O O O O O O O O O Po O Po", "tags": "1110110010101001010011110011100110001110111001110010000001111010000001102221222211111211211112222121222122122211211222111121112111222122112121211111111111111111111111", "positions_angstrom": [[9.895, 8.224, 11.349], [0.697, 4.243, 14.352], [9.634, 7.482, 9.964], [8.092, 8.083, 7.721], [0.135, 2.441, 8.965], [1.001, 5.802, 14.01], [3.524, 4.917, 7.746], [3.116, 3.634, 6.802], [5.333, 9.393, 10.111], [4.098, 6.416, 5.254], [3.358, 5.772, 11.534], [0.769, 2.7, 5.825], [1.817, 6.746, 15.079], [2.774, 8.664, 6.224], [2.64, 6.227, 7.387], [10.177, 0.937, 9.373], [5.498, 5.743, 5.887], [0.252, 3.252, 10.375], [1.29, 6.825, 5.299], [4.812, 10.078, 5.818], [1.194, 9.218, 18.199], [4.142, 4.689, 10.636], [8.139, 5.234, 11.308], [3.993, 3.237, 11.332], [6.309, 0.128, 6.013], [5.06, 5.32, 7.393], [3.884, 9.119, 17.408], [9.229, 9.752, 11.081], [3.304, 4.578, 9.267], [6.863, 2.955, 7.456], [2.055, 2.389, 6.781], [5.277, 2.042, 9.378], [1.215, 8.268, 15.049], [10.346, 6.828, 7.64], [1.585, 2.335, 8.34], [8.13, 5.674, 8.734], [3.324, 6.77, 14.589], [8.963, 0.731, 10.425], [2.126, 0.737, 14.852], [6.619, 6.899, 5.831], [0.066, 2.514, 11.818], [2.805, 8.574, 10.035], [6.671, 7.292, 10.541], [3.594, 10.123, 8.254], [2.75, 7.057, 5.993], [10.034, 4.174, 15.473], [5.719, 4.944, 10.22], [6.69, 9.281, 12.423], [6.418, 1.572, 5.253], [9.166, 7.465, 5.399], [0.121, 3.615, 12.985], [3.431, 10.082, 6.647], [10.021, 4.987, 5.888], [7.791, 7.989, 6.113], [2.642, 0.963, 6.283], [6.151, 4.342, 5.279], [6.517, 0.387, 7.598], [5.025, 9.461, 16.341], [8.978, 7.736, 12.579], [3.794, 9.796, 9.788], [4.649, 1.823, 10.877], [9.66, 3.036, 7.809], [7.127, 5.764, 10.147], [9.029, 7.041, 8.56], [10.364, 6.546, 6.029], [6.956, 3.012, 5.823], [6.589, 1.735, 8.483], [8.534, 3.008, 5.426], [9.867, 3.431, 6.234], [1.216, 1.412, 12.141], [5.859, 8.474, 11.332], [7.341, 9.453, 5.56], [6.211, 7.484, 23.467], [8.604, 9.233, 21.46], [3.404, 0.483, 23.415], [8.618, 2.366, 19.378], [5.882, 2.234, 21.656], [10.021, 0.48, 21.945], [6.211, 0.484, 23.468], [3.354, 9.234, 21.458], [6.11, 4.178, 17.124], [7.364, 7.032, 18.503], [4.551, 3.972, 19.867], [3.385, 2.049, 15.72], [6.278, 2.139, 13.809], [7.355, 9.233, 23.045], [10.004, 5.419, 17.954], [0.656, 0.64, 18.167], [4.769, 7.484, 21.941], [4.827, 0.393, 15.644], [3.257, 2.594, 19.066], [10.114, 10.02, 13.798], [9.46, 7.862, 16.956], [5.882, 5.733, 21.655], [3.353, 2.235, 21.458], [0.962, 0.48, 23.471], [3.353, 5.737, 21.458], [4.458, 2.694, 17.433], [8.652, 3.984, 23.419], [0.689, 3.989, 17.122], [2.107, 5.731, 23.046], [6.211, 3.985, 23.469], [0.632, 9.232, 21.658], [7.688, 0.639, 14.319], [7.356, 5.733, 23.046], [2.107, 2.231, 23.046], [4.63, 2.94, 14.553], [7.356, 2.232, 23.046], [0.961, 3.982, 23.474], [3.402, 3.983, 23.414], [7.342, 3.633, 13.33], [2.42, 0.666, 19.315], [8.603, 2.234, 21.461], [0.535, 7.258, 18.129], [9.691, 2.352, 17.628], [3.403, 7.484, 23.417], [10.019, 7.481, 21.946], [4.77, 3.984, 21.941], [2.277, 7.219, 19.199], [6.184, 6.225, 13.252], [1.841, 2.175, 17.4], [3.726, 5.789, 19.227], [0.631, 5.731, 21.659], [7.378, 3.989, 18.664], [1.925, 3.592, 15.238], [9.894, 7.252, 19.795], [0.631, 2.232, 21.661], [8.615, 5.685, 19.357], [4.711, 7.66, 19.808], [6.478, 9.38, 17.25], [0.963, 7.481, 23.47], [2.108, 9.23, 23.045], [10.019, 3.981, 21.946], [10.059, 10.563, 16.466], [8.652, 7.484, 23.42], [8.653, 0.482, 23.418], [7.341, 0.848, 18.863], [3.106, 9.164, 19.245], [4.771, 0.485, 21.943], [7.423, 7.456, 16.539], [5.882, 9.234, 21.655], [9.715, 3.949, 19.932], [8.603, 5.735, 21.461], [7.099, 5.591, 16.009], [8.02, 5.512, 13.313], [6.617, 9.468, 19.397], [2.226, 4.318, 18.718], [1.528, 6.116, 16.579], [8.25, 8.579, 14.999], [4.879, 7.283, 13.904], [8.237, 9.393, 13.328], [2.708, 7.429, 11.38], [4.786, 5.556, 17.608], [10.057, 8.948, 15.502], [3.534, 0.627, 10.717], [6.994, 2.644, 15.96], [7.67, 1.272, 9.638], [9.145, 1.726, 11.717], [9.977, 0.789, 19.754], [5.537, 8.213, 15.392], [4.453, 8.09, 12.237], [0.963, 8.109, 11.825], [5.677, 1.461, 12.062], [8.057, 0.934, 16.345], [4.891, 10.511, 19.699], [1.543, 10.243, 13.236]]}, "run_times": ["melt and quench of 2 cells with the learned potential PET-MAD, 64 runs (166 atoms): 2,006 to 6,921 s each on 4 vCPUs (AMD EPYC, Intel Xeon).", "r²SCAN relaxation, 128 runs (166 atoms): 451 to 1,874 s each on 16 vCPUs (AMD EPYC, Intel Xeon).", "HSE06 single point, 4 runs (166 atoms): 658 to 1,834 s each on 16 vCPUs (AMD EPYC, Intel Xeon)."]}